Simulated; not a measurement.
{"material": "amorphous Ta₆₈Ga₁₇Ge₁₅ oxide", "family": "optical oxide films and glasses", "design": {"base": "Ta", "second": "Ge", "second_percent": 15, "third": "Ga", "third_percent": 17, "fourth": null, "fourth_percent": 0}, "nominal_atomic_percent": {"Ga": 5.22, "Ge": 4.61, "O": 69.28, "Ta": 20.89}, "method": "The learned potential PET-MAD-S 1.6 cooled 6 melts of about 100 atoms (starting temperature 3900 to 4500 K) at 85 to 99 K/ps, with its pressure corrected to DFT's, to 45% of their starting temperature, and then to 300 K in a few ps. r²SCAN+rVV10 then relaxed each glass's atoms and volume at 0 K. Springs kept the hot anions from pairing. So fast a quench leaves more disorder than a real glass has, and the composition may really crystallise or unmix. VASP then calculated the cells in r²SCAN+rVV10 at one k-point, without spin. A cell counts as relaxed if no force is over 0.15 eV/Å. A learned potential proposes how the ions follow a strain or a field, and directions in which it slides are pinned. That can leave one cell's modulus a fifth too high. The moduli are Voigt's averages, an upper bound. Neighbours are counted within 1.32 times the cation's usual distance to its three nearest anions, and their means are over the cations. The mean bond length averages each kind of bond's median. The formation energy is from the elements' crystals and molecules, whose runs had their own cutoff and k-meshes, with no correction. The electrons' responses are plain r²SCAN's. The spectrum is of independent electrons on a finer mesh, with the empty bands raised by HSE06's shift. Tauc's line is fitted where α is 30,000 to 200,000 per cm, and no gap is given where it ends well below the cells' lowest transitions. The index is at 633 nm, from ε∞ in a finite field, with that spectrum's dispersion.", "check_against_measurements": {"summary": "Against measurements on dense films and bulk glasses of oxides and oxynitrides, this method's mean error, and its root-mean-square error in a change, were: density 1% low and 5% (45 cases); Young's modulus 18% low and 21% (29 cases); index 1% high and 3% (34 cases); dielectric constant κ 3% low and 37% (76 cases); Tauc gap 13% low and 23% (31 cases, and 1 with no value). Over amorphous materials of all sorts, they were 1% high and 2% for 50 bond lengths, and 1% high and 13% for 53 coordination numbers. No formation energy or thermal conductivity was compared.", "properties": {"density": {"bar": "met", "least_change_taken_as_resolved": "12%"}, "Young's modulus": {"bar": "missed, with an error in a change of 21% (23% among films), against a bar of 11% and 64% for predicting no change", "least_change_taken_as_resolved": "26%"}, "refractive index": {"bar": "missed, with an error in a change of 4.1% among films, against a bar of 3.5% and 19% for predicting no change", "least_change_taken_as_resolved": "7%"}, "dielectric constant κ": {"bar": "missed, with an error in a change of 37% (45% among films), against a bar of 15% and 90% for predicting no change", "least_change_taken_as_resolved": "57%"}, "Tauc gap": {"bar": "missed, with an error in a change of 23%, against a bar of 9% and 39% for predicting no change", "least_change_taken_as_resolved": "26%"}, "mean bond length": {"bar": "missed, with an error in a change of 2.7% among films, against a bar of 2% and 22% for predicting no change", "least_change_taken_as_resolved": "4%"}, "mean coordination number": {"bar": "missed, with an error in a change of 13% (15% among films), against a bar of 10% and 69% for predicting no change", "least_change_taken_as_resolved": "17%"}}}, "density_g_per_cm3": {"mean": 6.667, "standard_error": 0.106, "cells": 6}, "youngs_modulus_gpa": {"mean": 85.274, "standard_error": 5.883, "cells": 6}, "refractive_index": {"mean": 1.994, "standard_error": 0.021, "cells": 4}, "static_dielectric_constant": {"mean": 14.342, "standard_error": 0.758, "cells": 4}, "tauc_gap_ev": {"mean": 4.73, "standard_error": 0.056, "cells": 4}, "mean_coordination": {"mean": 5.163, "standard_error": 0.063, "cells": 6}, "mean_bond_length_angstrom": {"mean": 1.918, "standard_error": 0.007, "cells": 6}, "formation_energy_ev_per_atom": {"mean": -2.696, "standard_error": 0.007, "cells": 6}, "reuss_lower_bound_on_youngs_modulus_gpa": 70.122, "neighbours": {"Ga": {"O": {"number": 4.419, "median_distance_angstrom": 1.877}}, "Ge": {"O": {"number": 4.143, "median_distance_angstrom": 1.751}}, "O": {"Ga": {"number": 0.33, "median_distance_angstrom": 1.877}, "Ge": {"number": 0.28, "median_distance_angstrom": 1.751}, "Ta": {"number": 1.68, "median_distance_angstrom": 1.953}}, "Ta": {"O": {"number": 5.576, "median_distance_angstrom": 1.953}}}, "spectrum": {"note": "Near and below the gap it includes the defect states that so fast a quench leaves.", "photon_energy_ev": [3.7, 4.2, 4.7, 5.2, 5.7, 6.2, 6.7, 7.2, 7.7], "epsilon_2": [0.0, 0.0, 0.01, 0.427, 1.541, 3.279, 4.466, 4.798, 4.613]}, "notes_on_the_results": {"remarks": ["HSE06's highest filled and lowest empty levels at Γ, which may be a defect's, lie 4.76, 5.05, 4.44, 4.85 eV apart in the cells. It puts the six levels on each side of the gap 1.10 eV further apart, on average, than r²SCAN does.", "Tauc's line is fitted to the cells' mean r²SCAN spectrum of independent electrons, raised by that much, where α is 30,000 to 200,000 cm⁻¹. α first reaches 10,000 cm⁻¹ at 4.95 eV and 100,000 cm⁻¹ at 5.50 eV.", "The cells' own indices are 1.973, 1.961, 1.987, 2.055, and those cells' mean density is 6.661 g/cm³."]}, "run_times": ["melt and quench on the learned potential PET-MAD-S 1.6 (with VASP's single points, to correct its pressure), 6 runs (97 to 101 atoms): 4,958 to 9,546 s each on 4 vCPUs (AMD EPYC, Intel Xeon).", "r²SCAN+rVV10 relaxation in VASP, 6 runs (97 to 101 atoms): 703 to 3,094 s each on 16 vCPUs (AMD EPYC, Intel Xeon).", "r²SCAN response to a field in VASP, 4 runs (97 to 101 atoms): 1,637 to 3,015 s each on 16 vCPUs (AMD EPYC, Intel Xeon).", "r²SCAN+rVV10 force constants in VASP, 4 runs (97 to 101 atoms): 938 to 1,750 s each on 16 vCPUs (AMD EPYC).", "r²SCAN+rVV10 elastic constants in VASP, 6 runs (97 to 101 atoms): 1,630 to 2,678 s each on 16 vCPUs (AMD EPYC, Intel Xeon).", "HSE06 levels in VASP, 4 runs (97 to 101 atoms): 162 to 430 s each on 16 vCPUs (AMD EPYC, Intel Xeon).", "r²SCAN optical spectrum in VASP, 4 runs (97 to 101 atoms): 822 to 1,016 s each on 16 vCPUs (AMD EPYC, Intel Xeon)."]}